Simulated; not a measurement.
{"formula": "Rb3Ag2CeCl9", "space_group": "P-3m1", "property": "spin–orbit splittings at the band edges", "method": {"name": "r²SCAN with spin–orbit coupling", "program": "dft", "known_error": "In our tests on 11 semiconductors with no atom heavier than tellurium, r²SCAN's split-off energies were typically 5% under the measured ones (in Carrier and Wei, arXiv:cond-mat/0403409), while its gaps are usually too narrow, and its spin splittings have had only one test against measurement (Sakano et al., arXiv:1205.3005)."}, "notes": ["The bands, and so the gap, were made self-consistent with spin–orbit coupling, with no atom moved.", "The crystal has an inversion, which with time reversal keeps every level twofold, so no band's spins are split.", "The remaining notes are on the crystal's structure and ground state.", "r²SCAN+rVV10 puts Cu's and Ag's filled d levels too high, so such a compound's gap is typically 1 to 2 eV too narrow, and can close."], "values": {"r²SCAN_gap_without_the_coupling_eV": 0.18, "r²SCAN_gap_with_the_coupling_eV": 0.14, "valence_top_at": "Γ", "conduction_bottom_at": "A", "valence_spin_splitting_meV": 0, "valence_spin_splitting_coefficient_α_eV_Å": 0, "conduction_spin_splitting_meV": 0, "conduction_spin_splitting_coefficient_α_eV_Å": 0}, "structure": {"cell": {"a": 7.408, "c": 9.318}, "sites": [["Rb", "1a", 0, 0, 0], ["Rb", "2d", "1/3", "2/3", 0.2732], ["Ag", "2d", "1/3", "2/3", 0.8436], ["Ce", "1b", 0, 0, 0.5], ["Cl", "3e", 0.5, 0, 0], ["Cl", "6i", 0.1665, 0.8335, 0.6653]], "relaxed_in": "r²SCAN+rVV10", "starting_structure": "a calculated one from the Alexandria database"}, "ground_state": {"method": "r²SCAN+rVV10", "program": "dft", "energy_above_hull_meV_per_atom": 38, "magnetic_order": "none"}, "notes_on_the_results": {"notes": ["Without the coupling, neither edge is a threefold level that lies clear of the other bands, so no split-off energy is given."]}, "run_times": {"this_property": ["r²SCAN single point, 2 runs (15 atoms): 13 s (18 k-points) and 49 s (100 k-points) on 4 vCPUs.", "r²SCAN single point with band energies (15 atoms, 72 k-points, bands at 38 k-points): 12 s on 16 vCPUs (Intel Xeon).", "r²SCAN single point with band energies (15 atoms, 72 k-points, bands at 6 k-points): 16 s on 4 vCPUs (AMD EPYC).", "r²SCAN+SOC single point with band energies (15 atoms, 36 k-points, with a search for the band edges over many further k-points): 24 s on 16 vCPUs (Intel Xeon).", "Together these used 15 vCPU-minutes."]}}